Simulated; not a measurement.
{"formula": "RbBa2CrCl8", "space_group": "P-1", "property": "effective masses", "method": {"name": "r²SCAN+U+rVV10 without spin–orbit coupling or phonons, as the bare bands' conductivity masses, averaged over each edge's carriers at 300 K", "program": "The DFT code and BoltzTraP2 26.3.1"}, "notes": ["A carrier's mass is the harmonic mean over directions.", "The distance to the next band is the least at one k-point, among the states within 0.1 eV of the edge.", "The moments are held in their order, which a real crystal may have lost at 300 K. Another order, even of nearly the same energy, can halve or double a heavy mass.", "Values are capped at 50 mₑ. A heavier mass is only rough, and the interpolation's noise can make it far too light.", "These masses can depend strongly on the U, and with the same U two codes differed by a quarter in one of our tests. Real carriers in such a crystal may hop as small polarons, which are left out.", "The remaining notes are on the crystal's structure and ground state.", "In our tests on five chlorides and bromides, the gap in r²SCAN with a U was up to 1.5 eV too narrow.", "r²SCAN+U+rVV10 can choose the wrong magnetic order, or give one to a crystal that really has none."], "caution": "Some of these results are doubtful; see the notes after them.", "values": {"electron_mass_mₑ": "over 50", "electron_masses_by_direction_mₑ": {"at 14° from [1−11]": 33, "at 7° from [10−1]": "over 50", "at 21° from [110]": "over 50"}, "electron_density_of_states_mass_mₑ": 15, "effective_density_of_conduction_states_at_300_K_per_cm3": 1.4e+21, "distance_to_the_next_conduction_band_of_its_spin_eV": 0.15, "hole_mass_mₑ": 9.0, "hole_masses_by_direction_mₑ": {"at 12° from b": 3.9, "at 15° from [10−1]": 20, "at 23° from [1−11]": 39}, "hole_density_of_states_mass_mₑ": 7.6, "effective_density_of_valence_states_at_300_K_per_cm3": 5.3e+20, "distance_to_the_next_valence_band_of_its_spin_eV": 0.0}, "structure": {"cell": {"a": 6.63, "b": 6.118, "c": 9.073, "alpha": 66.85, "beta": 88.12, "gamma": 83.05}, "sites": [["Rb", "1a", 0, 0, 0], ["Ba", "2i", 0.4765, 0.6146, 0.7144], ["Cr", "1g", 0, 0.5, 0.5], ["Cl", "2i", 0.0133, 0.4071, 0.2708], ["Cl", "2i", 0.2379, 0.7693, 0.3811], ["Cl", "2i", 0.2673, 0.1884, 0.623], ["Cl", "2i", 0.6027, 0.7607, 0.9693]], "relaxed_in": "r²SCAN+U+rVV10 (U = 1 eV on Cr)", "starting_structure": "a calculated one from the Alexandria database"}, "ground_state": {"method": "r²SCAN+U+rVV10", "program": "dft", "energy_above_hull_meV_per_atom": 64, "magnetic_order": "antiferromagnetic"}, "notes_on_the_results": {"notes": ["Electrons: 32.9 mₑ at 14° from [1−11], 61 at 7° from [10−1] and 120 at 21° from [110], with a harmonic mean of 54. Their density-of-states mass, with all bands and valleys, is 14.5 mₑ. At the edge's own wavevector, the next band of its spin lies 0.17 eV higher. Among the states within 0.1 eV of the edge, that vertical distance falls to about 0.15 eV.", "The magnetic cell is twice as large as the crystal's primitive cell. That folds the bands, so the next band can be the same one, brought from another wavevector.", "The remaining notes are on the crystal's structure and ground state.", "The crystal's relaxation moved far from the starting structure."], "on_the_method": {"known_error": "We have no test on magnets or on bands as narrow as its electrons' and holes', whose masses depend strongly on the functional and the U, and whose real carriers often hop as small polarons."}}, "run_times": {"this_property": ["r²SCAN+U+rVV10 single point with band energies, 6 runs (24 atoms, 60 k-points, spin-polarised): from 23 s (bands at 1 k-point) to 3.2 min (bands at 320 k-points) on 16 vCPUs (Intel Xeon), summing to 13 min.", "BoltzTraP2, band interpolation and Boltzmann transport (24 atoms, 10 bands, 587 irreducible k-points): 9 s on 4 vCPUs (AMD EPYC).", "Together these used 3.5 vCPU-hours."]}}